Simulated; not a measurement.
{"formula": "FeCo5Al6", "space_group": "Cmmm", "property": "a calculation that gave no result", "of": {"calculation": "the spins' linear response", "settings": {"transition": "Curie", "functional": "r2SCAN"}}, "method": {"name": "the spins' linear response, for the crystal as relaxed in r²SCAN", "program": "dft"}, "notes": ["The remaining notes are on the crystal's structure and ground state.", "r²SCAN puts the magnetic metals Cr, Fe and Co too low in energy beside many of their compounds, so one that has been made can seem unstable, most of all where that element is among its competing phases."], "caution": "The crystal's structure or ground state is in some doubt; see the notes after the results.", "structure": {"cell": {"a": 3.995, "b": 11.985, "c": 5.653}, "sites": [["Fe", "2a", 0, 0, 0], ["Co", "2d", 0, 0, 0.5], ["Co", "4i", 0, 0.3319, 0], ["Co", "4j", 0, 0.3323, 0.5], ["Al", "4l", 0, 0.5, 0.2474], ["Al", "8n", 0, 0.1656, 0.2482]], "relaxed_in": "r²SCAN", "starting_structure": "a calculated one from the Alexandria database"}, "ground_state": {"method": "r²SCAN", "program": "dft", "energy_above_hull_meV_per_atom": 9, "magnetic_order": "ferrimagnetic", "kind_of_order_is_decided_in_this_method": false}, "notes_on_the_results": {"notes": ["The calculation in r²SCAN gave no ordering temperature. In this calculation the moments die, so there is nothing to couple.", "The remaining notes are on the crystal's structure and ground state.", "The magnetic order is undecided, since the lowest states are too close to rank with confidence. DFT often gives a metal weak moments that the real one lacks, so this one's may not be real."]}, "run_times": {"this_calculation": ["r²SCAN single point (12 atoms, 120 k-points, spin-polarised, light settings): 13 s on 4 vCPUs (AMD EPYC)."]}}